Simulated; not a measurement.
{"step": "cyclo[CCH2CH2CCHCH2CH2CH]* + O* → cyclo[CCCH2CH2CCHCH2CH2]* + OH*", "face": "Ir(211)", "about": "Part of a network of reactions for the thermal atomic layer deposition of Ir on itself. The slab was cut from the crystal at rev-vdW-DF2's lattice (a = 3.859 Å), and is 8.5 Å thick, with its lowest 50% of atoms held. It has (111) terraces three atoms wide, between (100) steps. In rev-vdW-DF2's tests of this slab with Cl, CO and an adatom, a finer k-mesh than the energies' moved an energy of adsorption by up to 0.008 eV (0.4%), a wider cell (where the site was the same) by 0.009 eV (0.5%), and more held layers by 0.02 eV (1.2%), where the percentages are of those energies' mean size.", "method": "Plane-wave PAW DFT in our DFT code. rev-vdW-DF2 made the structures and vibrations, from starts that learned potentials proposed, and r²SCAN+rVV10, optB88-vdW and RPBE are single points on those structures. optB88-vdW is close kin to rev-vdW-DF2, so their agreement shows little, and RPBE has no dispersion, so it binds large fragments too weakly. A star marks what is adsorbed. Each fragment is alone in its cell on a clean face, where a film that grows is crowded and rough. Energies are electronic, with no zero-point energy unless they say so. The slab is Ir72, with its lowest 36 atoms held, in a cell of 1.09 nm² by 25 Å, with a dipole correction. Its k-mesh is 2×2 shifted for structures and 3×3 shifted for energies, which are extrapolated from a Gaussian smearing of 0.2 eV. Each energy had a search for lower electronic states. rev-vdW-DF2's also tested for a magnet, and the other methods have spin only where it found one. Wavenumbers are with the slab held still, so by the reduced mass the stretch of a bond to one of its atoms is too low, by up to about half where that atom is much the lighter. Reactants and products are each at their lowest found, and apart, from runs that aren't among those timed here. Atoms count as bonded within 1.22 times the sum of their covalent radii plus 0.1 Å, and hollows of different stacking aren't told apart.", "search": "The learned potential PET-MAD began 18 scans and 40 guesses with the bonds half made, and refined the lowest, which it also tried at 24 other places. Another learned potential climbed from 32 copies of the lowest tops. DFT tried 3 of the lowest paths, and a lower one may exist. Moves between sites and conformers are taken to be faster than the step. One calculator jumped between all these structures, which is the likely cause of any warning on its trajectory's energy.", "known_errors": ["Against 15 barriers of small molecules on Ru, Rh, Ir and NiAl, derived from measurements (three are those of functionals that match molecular beams, one of them RPBE), the mean absolute error was 0.41 eV (46% of the mean size) in rev-vdW-DF2, 0.50 (55%) in r²SCAN+rVV10, 0.35 (39%) in optB88-vdW and 0.16 (18%) in RPBE. On average rev-vdW-DF2 put the 7 from the gas 0.56 eV (77%) too low, the 5 splittings on the surface 0.29 eV (31%) too low and the 3 recombinations 0.28 eV (22%) too high. In rev-vdW-DF2, 29 differences between them of over 0.2 eV (0.87 on average) were 58% off, and 86% had the right sign. So rev-vdW-DF2 missed our pass mark (0.2 eV and 25%, with differences under 50% off and 85% right in sign). RPBE met it. Trends between faces are barely tested. No measured case had a halogen, a precursor or a large ligand, or was on Mo or a silicide.", "A random 162 steps were searched again on PET-MAD alone, about three times as hard and from another seed. In rev-vdW-DF2 its top was over 0.1 eV lower (about 14% of a typical barrier) in 24, and that much higher in 11. Only 10 of the lower ones were converged saddles that lead to the products, and those were at most 0.5 eV lower.", "As a test of the program alone, VASP made r²SCAN+rVV10 single points on the same structures for 1099 steps of smaller fragments without spin. Its barriers differed from our DFT code's by a mean 0.004 eV (0.6% of their mean size), and by at most 0.03."], "outcome": "The top is a saddle that was converged on DFT's forces, with a negative curvature along its mode. DFT relaxations from its two sides gave the structures before and after it. Those could stop at 0.05 eV/Å, so either may be a shelf and no true minimum.", "top_above_the_reactants_eV": {"rev-vdW-DF2": 1.78, "r²SCAN+rVV10": 1.72, "optB88-vdW": 1.91, "RPBE": 2.21, "range": "0.49 eV, 26% of their mean size (0.19 eV without RPBE)"}, "reaction_energy_eV": {"rev-vdW-DF2": -0.59, "r²SCAN+rVV10": -0.73, "optB88-vdW": -0.55, "RPBE": -0.59, "range": "0.18 eV, 29% of their mean size (0.18 eV without RPBE)", "signs": "agree"}, "rates": {"about": "By transition-state theory, at kT/h over the highest in free energy of the top and the two sides, with no tunnelling, diffusion or count of equivalent paths. Where two fragments meet, a constant is per site, and is to be multiplied by both coverages. The adsorbate's atoms vibrate harmonically on a rigid slab, with imaginary modes and those under 50 cm⁻¹ raised to that, which understates the entropy of what is loosely bound.", "°C": [200, 300, 400], "forward": {"rev-vdW-DF2_zero_point_change_to_the_top_eV": -0.16, "rev-vdW-DF2_prefactor_over_the_top_at_300_°C_per_s": "5.7e+12", "log10_rate_constant_per_s": {"rev-vdW-DF2": [-4.5, -1.4, 0.7], "r²SCAN+rVV10": [-3.9, -0.9, 1.2], "optB88-vdW": [-5.9, -2.6, -0.3], "RPBE": [-9.1, -5.2, -2.5], "range": [5.2, 4.3, 3.7], "range_without_RPBE": [2.0, 1.7, 1.5]}}, "backward": {"rev-vdW-DF2_zero_point_change_to_the_top_eV": -0.18, "rev-vdW-DF2_prefactor_over_the_top_at_300_°C_per_s": "2.9e+12", "log10_rate_constant_per_s": {"rev-vdW-DF2": [-10.8, -6.7, -3.8], "r²SCAN+rVV10": [-11.7, -7.4, -4.4], "optB88-vdW": [-11.8, -7.5, -4.5], "RPBE": [-15.5, -10.6, -7.1], "range": [4.7, 3.9, 3.3], "range_without_RPBE": [1.0, 0.8, 0.7]}}}, "in_rev-vdW-DF2": {"apart": {"cyclo[CCH2CH2CCHCH2CH2CH]*": "C to 2 Ir (×2); C to 1 Ir (×2)", "O*": "O to 2 Ir", "cyclo[CCCH2CH2CCHCH2CH2]*": "C to 2 Ir (×3); C to 1 Ir", "OH*": "O to 2 Ir"}, "along_the_path": {"before": {"eV_against_the_top_on_the_structures_mesh": -0.45, "parting_C10–H11_Å": 1.15, "forming_H11–O19_Å": 2.11, "bonded": "C to 2 Ir (×3); C to 1 Ir; H to 1 Ir; O to 3 Ir"}, "top": {"eV_against_the_top_on_the_structures_mesh": 0.0, "parting_C10–H11_Å": 1.35, "forming_H11–O19_Å": 1.31, "bonded": "C to 2 Ir (×3); C to 1 Ir; O to 3 Ir"}, "after": {"eV_against_the_top_on_the_structures_mesh": -1.15, "parting_C10–H11_Å": 2.45, "forming_H11–O19_Å": 0.99, "bonded": "C to 2 Ir (×3); C to 1 Ir; O to 2 Ir"}}, "at_the_top": {"bonds_to_the_slab_Å": {"C1–Ir(s)": [2.02, 2.23], "C2–Ir(s)": [2.16], "C10–Ir(s)": [2.16, 2.24], "C12–Ir(s)": [2.05, 2.12], "O19–Ir(s)": [2.11, 2.16, 2.22]}, "own_bonds_Å": {"C1–C2": 1.44, "C2–C4": 1.53, "C4–C7": 1.55, "C7–C10": 1.54, "C10–H11": 1.35, "C10–C12": 1.48, "C12–C13": 1.52, "C1–C16": 1.52, "C13–C16": 1.54}, "bader_charge_e": -1.03, "bader_charges_e": {"C1": -0.22, "C2": -0.09, "C4": 0.04, "C7": 0.04, "C10": -0.36, "C12": -0.2, "C13": 0.04, "C16": 0.04, "O19": -0.86}, "work_function_eV": {"clean": 5.53, "with_it": 4.46}, "d_band_centre_of_the_bonded_atoms_when_clean_eV": -2.1, "largest_move_of_a_slab_atom_Å": 0.14, "wavenumbers_cm-1": "1318i 107 158 176 209 228 251 291 301 304 341 370 398 457 517 548 553 595 665 690 769 782 816 828 868 896 921 966 970 996 1043 1065 1110 1149 1162 1170 1187 1198 1223 1241 1267 1279 1302 1350 1379 1414 1429 1444 2783 2906 2925 2936 2946 2966 2980 2984 3015", "structure_Å": "C1 0.00 0.00 1.73; C2 -1.39 -0.11 2.11; H3 -1.85 -1.10 2.05; C4 -2.08 0.84 3.08; H5 -1.76 0.63 4.12; H6 -3.15 0.60 3.03; C7 -1.90 2.36 2.78; H8 -1.07 2.78 3.37; H9 -2.81 2.88 3.12; C10 -1.68 2.66 1.29; H11 -1.70 3.97 0.98; C12 -0.30 2.49 0.77; C13 0.84 2.39 1.76; H14 0.77 3.22 2.49; H15 1.80 2.55 1.23; C16 0.88 1.01 2.45; H17 1.92 0.64 2.47; H18 0.55 1.09 3.50; O19 -1.30 5.12 0.49; Ir(s) -1.36 0.77 0.13; Ir(s) 0.75 -0.93 0.10; Ir(s) -3.45 2.60 0.06; Ir(s) 0.14 2.66 -1.23; Ir(s) -2.02 4.39 -1.42; Ir(s) 0.48 5.26 -0.64; Ir(s) -1.67 6.95 -0.70"}}, "run_times": ["a search for a fragment's poses with the learned potential PET-MAD (90 atoms): 672 s on 16 vCPUs (AMD EPYC).", "a search for a step's saddles with the learned potential PET-MAD (91 atoms): 1,849 s on 16 vCPUs (Intel Xeon).", "rev-vdW-DF2 search for a saddle and its ends in our DFT code, with the learned potential PET-MAD choosing the steps (91 atoms): 865 s on 16 vCPUs (AMD EPYC).", "rev-vdW-DF2 relaxation of a slab in our DFT code (72 atoms): 37 s on 16 vCPUs (AMD EPYC).", "rev-vdW-DF2 single point on a slab in our DFT code, with a search for lower electronic states, 3 runs (72 to 91 atoms): 23 to 1,343 s each on 16 vCPUs (AMD EPYC, Intel Xeon).", "r²SCAN+rVV10 single point on a slab in our DFT code, with a search for lower electronic states, 2 runs (72 to 91 atoms): 120 to 214 s each on 16 vCPUs (AMD EPYC).", "optB88-vdW single point on a slab in our DFT code, with a search for lower electronic states, 2 runs (72 to 91 atoms): 48 to 153 s each on 16 vCPUs (AMD EPYC, Intel Xeon).", "RPBE single point on a slab in our DFT code, with a search for lower electronic states, 2 runs (72 to 91 atoms): 37 to 76 s each on 16 vCPUs (AMD EPYC, Intel Xeon).", "searches for saddles and their ends with a learned potential, and not DFT (91 atoms): 15 s on one shared H100.", "rev-vdW-DF2 force constants of an adsorbate by finite differences in our DFT code, 4 runs (91 atoms): 409 to 3,816 s each on 16 vCPUs (AMD EPYC, Intel Xeon)."]}